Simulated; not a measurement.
{"formula": "FeRh3", "space_group": "Cmmm", "property": "orbital make-up of the electronic states", "method": {"name": "r²SCAN, with Löwdin's projections of the states", "program": "our DFT code", "known_error": "In our tests on 61 crystals, our DFT code and VASP agreed within 0.05 eV on a centre and 1 point on a share nine times in ten, but another choice of orbitals often changes a share by 10 to 60% of itself, and typically moves a centre by 0.1 eV, or by 0.3 for an early metal's d and 0.7 for a metal's p."}, "notes": ["Our DFT code projects the states on free atoms' orbitals, made orthogonal by Löwdin's method, and our own script averages over energy, so counts and shares are approximate.", "A shell's centre is the mean energy of the middle 80% of its filled states, over all its element's atoms, and its marks are the means around their 10% and 90% points. Its count includes its share of the bonds, so a formally empty shell has one too.", "Energies are from the Fermi level, and states are counted down to −12 eV. A shell may have gaps between its marks, so its centre is a mean and needn't be a level. Weight in a distant band can pull a mark far out, and the centre too.", "Densities of states are of both spins, and are converged to about 5%, except beside narrow peaks and in dips. Those at the Fermi level are averaged over about 0.1 eV, so beside a steep edge they take in its tail.", "The rest of the states lies in shells that aren't named, such as most elements' outer s, or in no orbital, as between the atoms. Most metals' empty p shells aren't projected on, so their neighbours' counts and shares take in part of that weight.", "The remaining notes are on the crystal's structure and ground state.", "r²SCAN puts the magnetic metals Cr, Fe and Co too low in energy beside many of their compounds, so one that has been made can seem unstable, most of all where that element is among its competing phases.", "r²SCAN can give a metal moments that are too large, or that the real one lacks, and can choose the wrong order."], "caution": "The crystal's structure or ground state is in some doubt; see the notes after the results.", "structure": {"cell": {"a": 5.374, "b": 7.434, "c": 2.695}, "sites": [["Fe", "2a", 0, 0, 0], ["Rh", "2b", 0.5, 0, 0], ["Rh", "4f", 0.25, 0.25, 0.5]], "relaxed_in": "r²SCAN", "starting_structure": "a calculated one from the Alexandria database"}, "values": {"filled_shells": {"Fe 3d": {"electrons_per_atom": 6.4, "centre_eV": -3.68, "lower_mark_eV": -5.5, "upper_mark_eV": -1.1}, "Rh 4d": {"electrons_per_atom": 8.2, "centre_eV": -2.99, "lower_mark_eV": -5.4, "upper_mark_eV": -0.7}}, "states_at_the_fermi_level_per_eV_per_atom": 0.93, "mean_states_per_eV_per_atom_in_ranges_from_the_fermi_level": {"−1.5 to 0 eV": 1.24, "−0.3 to 0 eV": 0.86, "0 to 0.3 eV": 0.92, "0 to 1.5 eV": 1.14}, "shares_at_the_fermi_level_percent": {"Rh 4d": 73, "Fe 3d": 18, "the rest": 9}, "states_at_the_fermi_level_per_eV_per_atom_of_its_element": {"Fe 3d": 0.66, "Rh 4d": 0.91}}, "ground_state": {"method": "r²SCAN", "program": "our DFT code", "energy_above_hull_meV_per_atom": 26, "magnetic_order": "antiferromagnetic"}, "notes_on_the_results": {"notes": ["Within 1.5 eV of the Fermi level the density of states, per eV and atom and averaged over about 0.1 eV, is highest (1.57) at the lower end of that range. Within 1.5 eV of the Fermi level it is lowest (0.84) at −0.15 eV.", "The remaining notes are on the crystal's structure and ground state.", "Another structure of this formula, one from the Materials Project in space group P6_3/mmc, lies 6 meV per atom below the crystal."]}, "run_times": {"this_property": ["Our DFT code, r²SCAN single point with density of states (8 atoms, 455 k-points, 2,592-point k-mesh for the density of states, spin-polarised): 22 s on 16 vCPUs (Intel Xeon)."]}}